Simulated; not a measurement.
{"formula": "La2Pd8P", "space_group": "Amm2", "property": "electric field gradients and quadrupole couplings", "method": {"name": "r²SCAN", "program": "dft", "known_error": "In our tests on 74 crystals, 83 quadrupole couplings of various elements lay typically 10% from the measured ones, and within 25% four times in five, though small ones can be far off."}, "notes": ["The gradients are for atoms at rest. Vzz is the tensor's principal value of largest size. A coupling is the size of eQVzz/h, for the isotope's tabulated quadrupole moment Q (Stone, IAEA, INDC(NDS)-0833, 2021). A site's number counts its element's sites in the structure's order."], "caution": "Some of these results are doubtful; see the notes after them.", "values": {"sites": {"La": {"Vzz_1e21_V_per_m2": -4.39, "asymmetry": 0.88, "Vzz_axis": "towards a neighbouring Pd", "isotope": "139La", "quadrupole_coupling_size_MHz": 21.9, "highest_NQR_line_MHz": 4.3}, "Pd1": {"Vzz_1e21_V_per_m2": null}, "Pd2": {"Vzz_1e21_V_per_m2": null}, "Pd3": {"Vzz_1e21_V_per_m2": null}, "Pd4": {"Vzz_1e21_V_per_m2": null}, "Pd5": {"Vzz_1e21_V_per_m2": null}, "P": {"Vzz_1e21_V_per_m2": 2.34, "asymmetry": 0.08}}}, "structure": {"cell": {"a": 4.346, "b": 17.496, "c": 5.351}, "sites": [["La", "4d", 0, 0.1262, 0], ["Pd", "2a", 0, 0, 0.4762], ["Pd", "2b", 0.5, 0, 0.8486], ["Pd", "4d", 0, 0.2013, 0.4998], ["Pd", "4e", 0.5, 0.1113, 0.4887], ["Pd", "4e", 0.5, 0.2451, 0.7623], ["P", "2b", 0.5, 0, 0.272]], "relaxed_in": "r²SCAN", "starting_structure": "a calculated one, made by putting other elements into a structure from the Materials Project or the Crystallography Open Database and relaxing it with the learned potential PET-OMat"}, "ground_state": {"method": "r²SCAN", "program": "dft", "energy_above_hull_meV_per_atom": 0, "magnetic_order": "none"}, "notes_on_the_results": {"notes": ["In 10²¹ V/m², Vzz comes out as +7.41 (asymmetry 0.28) at Pd1, −8.91 (asymmetry 0.22) at Pd2, −12.2 (asymmetry 0.26) at Pd3, +7.66 (asymmetry 0.68) at Pd4 and −11.2 (asymmetry 0.78) at Pd5. That isn't given as a value, since it's what is left of large parts that cancel, on which our codes have disagreed.", "At P, a coarser mesh of k-points may change the gradient by up to a quarter, or by 0.04 × 10²¹ V/m² where it is small.", "Where the asymmetry is near 1, Vzz's sign and axis say little."]}, "run_times": {"this_property": ["r²SCAN single point with electric field gradients (11 atoms, 972 k-points): 33 s on 16 vCPUs (AMD EPYC).", "r²SCAN single point with electric field gradients (11 atoms, 432 k-points): 58 s on 4 vCPUs (AMD EPYC).", "Together these used 13 vCPU-minutes."]}}